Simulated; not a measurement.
{"formula": "KCrF3", "space_group": "C2/m", "property": "magnetic ground state among collinear orders", "method": {"name": "r²SCAN+U (U = 1 eV on Cr)", "program": "dft", "known_error": "On oxides and halides with a U in our tests, it told rightly whether a magnet has a net moment or is an antiferromagnet in 158 of 184, missed measured ordered moments by 0.3 μB on average, and gave an order to 10 of 11 that really have none. Its competing phases and elements may have used one too. Put on one zero, their energies agreed within 0.13 meV per atom in nine of ten, but about one magnetic run in fifty ended in another state."}, "notes": ["The moments are spins alone, and a site's is that within a sphere whose radius is about 0.4 of its atom's shortest bond.", "A label such as Cr1 counts that element's sites, in the structure's order.", "In our tests on five chlorides and bromides, the gap in r²SCAN with a U was up to 1.5 eV too narrow. We have tested no fluoride, whose gap may be several eV too narrow."], "caution": "Some of these results are doubtful; see the notes after them.", "values": {"magnetic_order": "antiferromagnetic", "kind_of_order_is_decided_in_this_method": true, "net_moment_μB_per_formula_unit": 0.0, "site_moments_μB": {"Cr1": [3.11, -3.11], "Cr2": [3.09, -3.09], "F1": [0.03, -0.03], "F3": [0.03, -0.03]}, "list_of_orders": [{"order": "the ground state's order (spins opposed in all of the Cr1–Cr2 pairs at 3.96 Å, none at 4.25 Å and none at 4.32 Å)", "energy_meV_per_magnetic_atom": -1.8}, {"order": "parallel spins", "energy_meV_per_magnetic_atom": 0}, {"order": "spins opposed in all of the Cr1–Cr2 pairs at 3.96 Å, all at 4.25 Å and none at 4.32 Å", "energy_meV_per_magnetic_atom": 14.6}, {"order": "spins opposed in half of the Cr1–Cr2 pairs at 3.96 Å, half at 4.25 Å and half at 4.32 Å", "energy_meV_per_magnetic_atom": 14.9}, {"order": "spins opposed in all of the Cr1–Cr2 pairs at 3.96 Å, all at 4.25 Å and all at 4.32 Å", "energy_meV_per_magnetic_atom": 31}]}, "structure": {"cell": {"a": 7.893, "b": 8.657, "c": 5.813, "beta": 132.88}, "sites": [["K", "4g", 0, 0.2477, 0], ["Cr", "2c", 0, 0, 0.5], ["Cr", "2d", 0, 0.5, 0.5], ["F", "4h", 0, 0.2278, 0.5], ["F", "4i", 0.2071, 0, 0.4138], ["F", "4i", 0.3127, 0, 0.0447]], "relaxed_in": "r²SCAN+U (U = 1 eV on Cr)", "starting_structure": "a measured one from the Crystallography Open Database"}, "measured": ["The measured magnetic order is antiferromagnetic, canted, with weak ferromagnetism, at 2.5 K, by neutron diffraction, on a polycrystal (Xiao et al., arXiv:1009.3239, 2010).", "The measured ordered moment of its Cr atoms is 3.34 μB, at 10 K, by neutron diffraction, on a polycrystal (Xiao et al., arXiv:1009.3239, 2010).", "A real order can be non-collinear, or repeat over a longer distance than any of the few arrangements that are calculated.", "An ordered moment that is measured by neutrons includes the orbital part, and in an antiferromagnet is lowered by zero-point fluctuations of the spins, while a calculated one is the spin within a sphere."], "ground_state": {"method": "r²SCAN+U", "program": "dft", "energy_above_hull_meV_per_atom": 43}, "notes_on_the_results": {"notes": ["By their coarse meshes of k-points, the list's energies can be several meV off.", "The lowest calculated mixture of competing phases rests on the fitted energy of Cr, with which that metal's compounds are usually off by 0.1 eV for each of its atoms, and seldom by over 0.3. Alloys and other metal-rich compounds of Cr are left out in r²SCAN+U, and one of them might lower the mixture.", "Spins are opposed in all of the Cr1–Cr2 pairs at 3.95 Å and in none at 4.26 Å. The pairs that F bridges at over 140° are Cr–F–Cr at 3.95 Å (159°), all opposed; and Cr–F–Cr at 4.26 Å (163°) and 4.33 Å (180°), all parallel.", "This is the lowest state found from ten collinear starts. The list's distances and energies, per Cr, are from rougher runs with fewer k-points, on the structure relaxed from parallel spins. With the two compared states relaxed and with the full k-points, this state lies 2.1 meV per Cr below parallel spins. The list leaves out further states, from +15.8 up.", "The electrons with a U may settle in several states, and this is the lowest that a search found in this cell."]}}